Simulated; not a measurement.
{"formula": "C11H15N3O3", "space_group": "P-1", "property": "relaxed structure and formation energy", "method": {"name": "r²SCAN+rVV10", "program": "dft", "known_error": "On molecular and organic crystals with hydrogen in our tests, none with a Hubbard U, it put 14 formation energies 0.1 eV per atom below their measured enthalpies, and made volumes 5% too small, on average. Its competing phases and elements may have used any of our builds. Put on one zero, their energies agreed within 0.13 meV per atom in nine of ten, but about one magnetic run in fifty ended in another state."}, "notes": ["The hull is built from a list of measured and predicted phases of these elements, in the same method. Most of those were relaxed by a learned potential and then loosely by DFT, which in a few left the potential's cell as it was.", "The formation energy leaves out zero-point energy, which matters with so much hydrogen, and in our tests those of compounds rich in N–H bonds lay 0.06 to 0.19 eV per atom below their measured enthalpies.", "The cohesive energy is relative to free atoms, and not to free molecules.", "An organic compound can lie far above the hull and still keep, since its bonds change only over high barriers.", "The groups are judged by their atoms' distances, and leave out bonds to metals.", "A label such as C1 counts that element's sites, in the structure's order.", "The formation energy is relative to graphite, H₂ molecules, O₂ molecules and N₂ molecules.", "Our list of phases has no other structure of this formula, so none was compared.", "In a crystal of molecules, the gap in r²SCAN+rVV10 was typically 35 to 45% narrower than by G₀W₀ in our tests."], "values": {"formation_energy_eV_per_atom": -0.282, "energy_above_hull_meV_per_atom": 161, "cohesive_energy_eV_per_atom": 4.74, "band_gap_eV": 3.06, "gap_is_direct": true, "least_direct_gap_eV": 3.06, "density_g_per_cm3": 1.4, "volume_Å3_per_atom": 8.78, "magnetic_order": "none", "covalent_groups_of_non_metals_per_formula_unit": {"C4H9NO": 1, "C7H6N2O2": 1}, "dimensions_of_bonding": 0, "is_polar": false, "nearest_neighbours_Å": {"H–O": 1.03, "H–N": 1.05, "C–H": 1.08, "C–N": 1.16, "C–O": 1.25, "C–C": 1.39}, "neighbours": {"C1 and C10": "3 H at 1.09 Å and 1 N at 1.46 Å", "C2, C3 and C5": "1 O at 1.25 to 1.31 Å, 1 N at 1.33 to 1.38 Å and 1 C at 1.39 to 1.50 Å", "C4": "1 H at 1.08 Å and 2 C at 1.39 Å (C–C–C 120°)", "C6 and C7": "3 C at 1.39 to 1.49 Å", "C8": "1 N at 1.16 Å and 1 C at 1.41 Å (N–C–C 179°)", "C9 and C11": "3 H at 1.09 Å and 1 C at 1.49 to 1.50 Å", "H1": "1 N at 1.05 Å, facing 1 O at 1.69 Å (N–H···O 179°)", "H2, H3, H5, H6, H7, H8, H9, H10, H11, H12, H13, H14 and H15": "1 C at 1.08 to 1.09 Å", "H4": "1 O at 1.03 Å, facing 1 O at 1.48 Å (O–H···O 175°)", "O1": "1 H at 1.03 Å and 1 C at 1.31 Å", "O2 and O3": "1 C at 1.25 to 1.26 Å", "N1": "1 H at 1.05 Å and 2 C at 1.35 and 1.38 Å (C–N–C 124°)", "N2": "3 C (1 at 1.33 and 2 at 1.46 Å)", "N3": "1 C at 1.16 Å"}, "lowest_mixture_of_other_formulas": [{"formula": "NH3·H2O", "space_group": "Pbca", "share_of_atoms": 0.656, "formation_energy_eV_per_atom": -0.675}, {"formula": "C", "share_of_atoms": 0.344}], "energy_above_that_mixture_meV_per_atom": 161}, "structure": {"cell": {"a": 6.797, "b": 7.472, "c": 12.795, "alpha": 89.12, "beta": 74.72, "gamma": 64.46}, "sites": [["C", "2i", 0.0953, 0.1255, 0.1424], ["C", "2i", 0.1354, 0.2529, 0.6856], ["C", "2i", 0.1514, 0.1988, 0.4976], ["C", "2i", 0.2322, 0.0491, 0.6937], ["C", "2i", 0.2397, 0.2675, 0.9871], ["C", "2i", 0.2505, 0.989, 0.5063], ["C", "2i", 0.2908, 0.9155, 0.604], ["C", "2i", 0.303, 0.8611, 0.413], ["C", "2i", 0.3926, 0.3583, 0.9322], ["C", "2i", 0.3919, 0.238, 0.143], ["C", "2i", 0.3931, 0.6966, 0.6122], ["H", "2i", 0.0215, 0.4746, 0.5881], ["H", "2i", 0.0653, 0.7535, 0.8101], ["H", "2i", 0.0622, 0.0452, 0.0841], ["H", "2i", 0.0925, 0.331, 0.8365], ["H", "2i", 0.1722, 0.0253, 0.1982], ["H", "2i", 0.2603, -0.0014, 0.7703], ["H", "2i", 0.2683, 0.6405, 0.6129], ["H", "2i", 0.3108, 0.5162, 0.9643], ["H", "2i", 0.3658, 0.3926, 0.1453], ["H", "2i", 0.3423, 0.2067, 0.2267], ["H", "2i", 0.4165, 0.3474, 0.8446], ["H", "2i", 0.447, 0.6611, 0.6858], ["H", "2i", 0.4282, 0.8612, 0.8951], ["H", "2i", 0.4414, 0.7118, 0.0526], ["H", "2i", 0.4597, 0.3845, 0.4577], ["O", "2i", 0.0713, 0.3922, 0.7649], ["O", "2i", 0.1087, 0.2754, 0.4139], ["O", "2i", 0.1023, 0.2515, 0.9428], ["N", "2i", 0.1029, 0.3203, 0.5903], ["N", "2i", 0.2494, 0.2063, 0.0849], ["N", "2i", 0.3438, 0.7568, 0.336]], "relaxed_in": "r²SCAN+rVV10", "before_relaxation": {"source": "a measured one from the Crystallography Open Database", "space_group": "P-1", "cell": {"a": 7.127, "b": 7.548, "c": 12.774, "alpha": 89.49, "beta": 75.62, "gamma": 65.68}, "sites": [["C", "2i", 0.096, 0.1241, 0.1419], ["C", "2i", 0.1296, 0.2522, 0.6862], ["C", "2i", 0.1453, 0.2037, 0.4977], ["C", "2i", 0.2261, 0.0531, 0.6923], ["C", "2i", 0.2336, 0.269, 0.9905], ["C", "2i", 0.2438, 0.9978, 0.5046], ["C", "2i", 0.2834, 0.9241, 0.6013], ["C", "2i", 0.2985, 0.8716, 0.4094], ["C", "2i", 0.3758, 0.3642, 0.937], ["C", "2i", 0.383, 0.2331, 0.1462], ["C", "2i", 0.3861, 0.7071, 0.6076], ["H", "2i", 0.024, 0.454, 0.591], ["H", "2i", 0.041, 0.7697, 0.8197], ["H", "2i", 0.0732, 0.0488, 0.0881], ["H", "2i", 0.089, 0.337, 0.826], ["H", "2i", 0.1571, 0.0382, 0.1942], ["H", "2i", 0.2529, 0.0049, 0.7585], ["H", "2i", 0.2824, 0.6528, 0.6082], ["H", "2i", 0.3137, 0.5007, 0.9682], ["H", "2i", 0.3522, 0.372, 0.1547], ["H", "2i", 0.3572, 0.1868, 0.218], ["H", "2i", 0.389, 0.3594, 0.8588], ["H", "2i", 0.433, 0.6818, 0.6744], ["H", "2i", 0.4673, 0.8418, 0.8943], ["H", "2i", 0.4825, 0.7054, 0.0507], ["H", "2i", 0.4902, 0.3548, 0.4555], ["O", "2i", 0.0655, 0.3891, 0.7666], ["O", "2i", 0.1033, 0.2806, 0.4148], ["O", "2i", 0.1044, 0.2496, 0.9447], ["N", "2i", 0.096, 0.3203, 0.592], ["N", "2i", 0.2438, 0.2067, 0.0867], ["N", "2i", 0.3411, 0.7687, 0.3325]]}}, "measured": ["Measured at 173 K: a = 7.127 Å, b = 7.548 Å, c = 12.774 Å, α = 89.49°, β = 75.62° and γ = 65.68° (Gerhardt and Bolte, Acta Crystallographica C, 2015; COD 2019747). The relaxed volume is 6.8% smaller. In the measured cell, the relaxed fractional coordinates put every atom but H within 0.11 Å of its measured place, and every H within 0.28 Å. A measured place of H is often rough, above all where it was found with X-rays, which hardly see H and put it too near the atom that it is bonded to."], "notes_on_the_results": {"notes": ["DFT reaches this structure both by itself and after a learned potential has taken the relaxation's first steps. No distortion of lower symmetry was looked for, except any that an order of spins or orbitals brings, so the crystal may be unstable against one.", "Its volume ends 7% smaller than in the measured structure from which it began. The calculation leaves out thermal and zero-point expansion.", "The strongest bonds, judged by their lengths, form separate C₇H₆O₂N₂ and C₄H₉ON groups, and the shortest contact between those is H–O at 1.48 Å. Between atoms other than H it is O–O at 2.51 Å.", "No moments survive from a start with parallel spins.", "The band gap is direct, at Γ. The valence bands are as high at the zone-boundary point k = (0, 0, 0.5), to within 0.01 eV. Here k is in the reciprocal axes of the conventional cell."]}, "run_times": {"relaxation_and_ground_state": ["The learned potential PET-MAD, first guess at the structure, which DFT may not use (64 atoms): 48 s on 4 vCPUs (AMD EPYC).", "r²SCAN+rVV10 single point, 2 runs (64 atoms, 18 k-points, spin-polarised): 16 to 18 s each on 16 vCPUs (Intel Xeon).", "r²SCAN+rVV10 relaxation, 5 runs (64 atoms): from 15 s (12 k-points, 6 steps) to 49 s (18 k-points, 17 steps) on 16 vCPUs, summing to 2.1 min.", "r²SCAN+rVV10 single point with band energies, 2 runs (64 atoms, 24 k-points): 8 s (bands at 29 k-points) and 30 s (bands at 89 k-points) on 16 vCPUs.", "Together these used 57 vCPU-minutes."]}}